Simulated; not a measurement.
{"formula": "Tl3PmHo2Se6", "space_group": "C2/m", "property": "refractive index and optical absorption", "method": {"name": "r²SCAN+rVV10 by independent particles, moved to HSE06's gap, without excitons, local fields, phonons or spin–orbit coupling", "program": "our DFT code", "known_error": "We have no test with 4f electrons held in the core, and in our tests on 54 other crystals with direct gaps over 1.2 eV, it missed the refractive index measured below the gap by 3% on average."}, "notes": ["If p, d or f levels of Tl form a band edge, spin–orbit coupling mixes them, which can brighten a weak or forbidden transition, though not one that parity forbids. The 4f electrons of Pm and Ho are held in the core, so every transition from or to them is missing, and the real crystal can absorb light below these onsets.", "The onsets share the error of HSE06's gap. In our tests on six semiconductors with 4f electrons in the core, HSE06's gap was narrower than the measured one, mostly an edge of absorption, by 0.35 eV on average and by up to 0.6.", "Coordinates of k are in the reciprocal axes of the conventional cell.", "The remaining notes are on the crystal's structure and ground state.", "Pm and Ho are calculated as trivalent, with their 4f electrons held in the core, so those moments and levels are left out. Their PAW files are pslibrary's, regenerated with an added f projector that was set by agreement with VASP.", "The gap in r²SCAN+rVV10 is typically 20 to 30% too narrow, by our tests.", "The ground state's values with spin–orbit coupling are our DFT code's without it, plus the changes that VASP finds in r²SCAN, since our DFT code can't add it with our PAW files that hold 4f electrons in the core."], "caution": "Some of these results are doubtful; see the notes after them.", "structure": {"cell": {"a": 7.198, "b": 12.463, "c": 8.053, "beta": 107.33}, "sites": [["Tl", "2a", 0, 0, 0], ["Tl", "4g", 0, 0.3355, 0], ["Pm", "2d", 0, 0.5, 0.5], ["Ho", "4h", 0, 0.1669, 0.5], ["Se", "4i", 0.2267, 0, 0.7056], ["Se", "8j", 0.2401, 0.3292, 0.7078]], "relaxed_in": "r²SCAN+rVV10", "starting_structure": "a calculated one from the Alexandria database"}, "values": {"refractive_index_at_long_wavelengths": 2.74, "electronic_permittivity": 7.52, "refractive_index_at_589_nm": 3.0, "refractive_index_at_589_nm_by_polarisation": {"along b": 2.97, "along a": 2.97, "perpendicular to the ab plane": 3.07}, "birefringence_at_long_wavelengths": 0.083, "birefringence_at_589_nm": 0.108, "abbe_number": null, "onset_of_direct_absorption_at_1_per_μm_eV": 2.79, "onset_above_band_gap_eV": 1.07, "onset_of_direct_absorption_at_10_per_μm_eV": 3.41, "direct_absorption_at_589_nm_per_μm": 0, "efficiency_of_an_ideal_solar_cell_0.5_μm_thick_by_direct_absorption_percent": 4.5}, "ground_state": {"method": "r²SCAN+rVV10", "program": "our DFT code", "energy_above_hull_meV_per_atom": 2, "magnetic_order_without_4f_moments": "none"}, "notes_on_the_results": {"notes": ["Every transition is moved up by 0.28 eV, which makes the least direct gap 2.14 eV, as in HSE06. The band gap in HSE06 is 1.71 eV, and without phonons nothing is absorbed between the two.", "The transition across r²SCAN+rVV10's least direct gap, at the zone-boundary point k = (0, 0, 0.5), is weak: its Kane energy 2|p|²/m is 0.09 eV, as a mean over polarisations. The first transition at that point whose mean Kane energy is 1 eV or more lies 1.11 eV higher.", "Direct absorption that is under 1 per μm, but can still matter in a thick piece, begins at the least direct gap of 2.14 eV.", "The polarisations' onsets lie close together: their spread, from where one reaches 1 per μm to where all do, is 0.07 eV.", "Up to 9 eV, the mean ε₂, smoothed by 0.1 eV, has peaks of 14 at 3.9 eV, 15 at 4.9 eV and 3.4 at 8.1 eV.", "The mean index rises by 0.2511 from 656 to 486 nm, for an Abbe number of 8.0, which doesn't count, since the crystal absorbs at or near those wavelengths.", "Sunlight (AM1.5G) offers 22.1 mA/cm² above the band gap of 1.71 eV, of which a film 500 nm thick on a mirror, with no reflection at its front, absorbs 3.5 by direct transitions. With only the radiative loss of a perfect absorber with that gap, a film's efficiency would be 4.5%. With so indirect a gap a real film also absorbs with a phonon's help, as silicon does, and could be far more efficient.", "Spin–orbit coupling, which is left out, narrows the least direct gap by an estimated 0.18 eV, and may move the onsets by as much. The absorption at 589 nm could then be much stronger."]}, "run_times": {"this_property": ["Our DFT code, HSE06 single point with band energies (12 atoms, 48 k-points, bands at 4 k-points): 4.5 min on 16 vCPUs (Intel Xeon).", "Our DFT code, r²SCAN+rVV10 single point with independent-particle optics (12 atoms, 48 k-points, 161 bands, k·p interpolation between the k-points): 4.1 min on 4 vCPUs (Intel Xeon).", "Our DFT code, r²SCAN+rVV10 single point with independent-particle optics (12 atoms, 48 k-points, 1 k-point for the optics, 38 empty bands): 58 s on 4 vCPUs (Intel Xeon).", "Together these used 93 vCPU-minutes."]}}